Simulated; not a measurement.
{"formula": "BaP4Te2", "space_group": "Pnma", "property": "electric field gradients and quadrupole couplings", "method": {"name": "r²SCAN+rVV10", "program": "dft", "known_error": "In our tests on 74 crystals, 83 quadrupole couplings of various elements lay typically 10% from the measured ones, and within 25% four times in five, though small ones can be far off."}, "notes": ["The gradients are for atoms at rest. Vzz is the tensor's principal value of largest size. A coupling is the size of eQVzz/h, for the isotope's tabulated quadrupole moment Q (Stone, IAEA, INDC(NDS)-0833, 2021). A site's number counts its element's sites in the structure's order.", "Spin–orbit coupling is left out, which can move the gradients at and beside Te. In our tests it moved some heavy elements' by next to nothing, and Bi's in Bi₂Se₃ by over half.", "The remaining notes are on the crystal's structure and ground state.", "The gap in r²SCAN+rVV10 is typically 20 to 30% too narrow, by our tests."], "structure": {"cell": {"a": 16.564, "b": 6.498, "c": 7.095}, "sites": [["Ba", "4c", 0.1621, 0.25, 0.1003], ["P", "4c", 0.0967, 0.25, 0.6659], ["P", "4c", 0.3785, 0.25, 0.1206], ["P", "8d", 0.0651, 0.0063, 0.4619], ["Te", "4c", 0.2473, 0.25, 0.5952], ["Te", "4c", 0.4373, 0.25, 0.4404]], "relaxed_in": "r²SCAN+rVV10", "starting_structure": "a measured one from the Crystallography Open Database"}, "values": {"sites": {"Ba": {"Vzz_1e21_V_per_m2": 2.86, "asymmetry": 0.13, "Vzz_axis": "at 43° to its shortest bond (to P)", "isotope": "137Ba", "quadrupole_coupling_size_MHz": 16.3, "highest_NQR_line_MHz": 8.18}, "P1": {"Vzz_1e21_V_per_m2": -6.2, "asymmetry": 0.4}, "P2": {"Vzz_1e21_V_per_m2": -8.44, "asymmetry": 0.05}, "P3": {"Vzz_1e21_V_per_m2": -7.93, "asymmetry": 0.14}, "Te1": {"Vzz_1e21_V_per_m2": 77.4, "asymmetry": 0.05}, "Te2": {"Vzz_1e21_V_per_m2": 66.7, "asymmetry": 0.15}}}, "ground_state": {"method": "r²SCAN+rVV10", "program": "dft", "energy_above_hull_meV_per_atom": 0, "magnetic_order": "none"}, "notes_on_the_results": {"notes": ["Among the atoms of Ba, Vzz lies along 2 different directions."]}, "run_times": {"this_property": ["r²SCAN+rVV10 single point with electric field gradients (28 atoms, 60 k-points): 17 s on 16 vCPUs (AMD EPYC)."]}}